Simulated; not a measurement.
{"formula": "ScAuSn", "space_group": "F-43m", "property": "band gap under pressure", "method": {"name": "r²SCAN, from cells of slightly less and more volume with the shape and atoms relaxed, at 0 K", "program": "dft", "known_error": "In our tests of r²SCAN on nine mostly stiff crystals without moments, the gap's dE/d ln V was on average 1.0 eV from the measured one and its dE/dP 7 meV per GPa, though a soft crystal's error per GPa can be many times that."}, "notes": ["The remaining notes are on the crystal's structure and ground state.", "In an intermetallic compound, boride, carbide or silicide of a transition metal, the gap in r²SCAN can be too wide as well as too narrow.", "With spin–orbit coupling a gap in r²SCAN is usually too narrow, so it needn't be nearer the real one than the gap without."], "caution": "Some of these results are doubtful; see the notes after them.", "structure": {"cell": {"a": 6.464}, "sites": [["Sc", "4a", 0, 0, 0], ["Au", "4c", 0.25, 0.25, 0.25], ["Sn", "4b", 0.5, 0.5, 0.5]], "relaxed_in": "r²SCAN", "starting_structure": "a measured one from the Crystallography Open Database"}, "values": {"gap_slope_with_pressure_meV_per_GPa": 5.7, "gap_slope_with_log_volume_eV": -0.58, "least_direct_gap_slope_with_log_volume_eV": -2.56, "hydrostatic_bulk_modulus_GPa": 101}, "ground_state": {"method": "r²SCAN", "program": "dft", "energy_above_hull_meV_per_atom": 0, "band_gap_eV": 0.23, "band_gap_with_spin_orbit_eV": 0.09, "magnetic_order": "none"}, "notes_on_the_results": {"notes": ["With 1% less and more volume (steps of 0.01 in ln V), and the shape and atoms relaxed, the pressure changes by +1.03 and −0.98 GPa, which is a bulk modulus of 101 GPa.", "The r²SCAN gap changes by +6 meV when squeezed and by −6 meV when stretched, so dE/d ln V is −0.58 eV and dE/dP is 5.7 meV per GPa.", "The least direct gap changes by +26 meV when squeezed and by −26 meV when stretched, so its dE/d ln V is −2.56 eV and its dE/dP is 25.4 meV per GPa.", "A slope of under 1 eV in the volume is within the method's error, so even its sign is unsure.", "Spin–orbit coupling more than halves the gap in r²SCAN, so these values, which leave it out, may be far off."]}, "run_times": {"this_property": ["r²SCAN relaxation in a fixed cell, 3 runs (3 atoms, 8×8×8 k-mesh, 1 step): 3 to 4 s each on 4 vCPUs (AMD EPYC), summing to 11 s.", "r²SCAN single point with band energies, 3 runs (3 atoms, 7×7×7 k-mesh, bands at 73 k-points): 4 to 5 s each on 4 vCPUs, summing to 13 s.", "Together these used 96 vCPU-seconds."]}}